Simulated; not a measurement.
{"formula": "Sn21O6(OH)14Cl16", "space_group": "R32", "property": "Mössbauer parameters", "of": {"nucleus": "119Sn"}, "method": {"name": "r²SCAN", "program": "dft", "known_error": "In our tests its isomer shifts missed 27 measured ones by 0.12 mm/s on average, and its splittings were typically a quarter off, and too large for tin(II)."}, "notes": ["The parameters are for atoms at rest. Velocities are for the γ ray of 23.87 keV. The splitting has the sign of eQVzz, for the excited level's tabulated quadrupole moment Q of −132 mb (Stone, IAEA, INDC(NDS)-0833, 2021). A site's number counts its element's sites in the structure's order.", "The isomer shift is against CaSnO₃ or SnO₂, from the density at the nucleus by a straight line that is fitted to the measured shifts of 27 sites. How well it ranks similar crystals hasn't been tested.", "Spin–orbit coupling is left out, which can move the gradients at and beside Sn. In our tests it moved some heavy elements' by next to nothing, and Bi's in Bi₂Se₃ by over half.", "The remaining notes are on the crystal's structure and ground state.", "The gap in r²SCAN is typically 20 to 30% too narrow, by our tests."], "structure": {"cell": {"a": 10.11, "c": 43.993}, "sites": [["Sn", "6c", 0, 0, 0.0677], ["Sn", "6c", 0, 0, 0.3031], ["Sn", "6c", 0, 0, 0.4091], ["Sn", "9d", 0.2712, 0, 0], ["Sn", "18f", 0.0012, 0.7396, 0.7617], ["Sn", "18f", 0.0345, 0.2193, 0.1298], ["O", "6c", 0, 0, 0.1531], ["O", "18f", -0.0093, 0.1589, 0.6659], ["O", "18f", 0.0058, 0.8302, 0.5609], ["O", "18f", 0.0179, 0.851, 0.8967], ["H", "6c", 0, 0, 0.1751], ["H", "18f", 0.0165, 0.8607, 0.4601], ["H", "18f", 0.0983, 0.2026, 0.3472], ["Cl", "3b", 0, 0, 0.5], ["Cl", "9e", 0.632, 0, 0.5], ["Cl", "18f", 0.0016, 0.6706, 0.6266], ["Cl", "18f", 0.0058, 0.3426, 0.6011]], "relaxed_in": "r²SCAN", "starting_structure": "a calculated one from the Materials Project"}, "values": {"sites": {"Sn1": {"isomer_shift_mm_per_s": 3.48, "quadrupole_splitting_mm_per_s": 2.12, "Vzz_1e21_V_per_m2": -25.6, "asymmetry": 0, "Vzz_axis": "along c"}, "Sn2": {"isomer_shift_mm_per_s": 3.14, "quadrupole_splitting_mm_per_s": 2.35, "Vzz_1e21_V_per_m2": -28.3, "asymmetry": 0, "Vzz_axis": "along c"}, "Sn3": {"isomer_shift_mm_per_s": 3.43, "quadrupole_splitting_mm_per_s": 2.0, "Vzz_1e21_V_per_m2": -24.1, "asymmetry": 0, "Vzz_axis": "along c"}, "Sn4": {"isomer_shift_mm_per_s": 3.41, "quadrupole_splitting_mm_per_s": 2.43, "Vzz_1e21_V_per_m2": -28.2, "asymmetry": 0.47, "Vzz_axis": "at right angles to c"}, "Sn5": {"isomer_shift_mm_per_s": 3.28, "quadrupole_splitting_mm_per_s": 1.71, "Vzz_1e21_V_per_m2": -20.5, "asymmetry": 0.13, "Vzz_axis": "at 48° to its shortest bond (to O)"}, "Sn6": {"isomer_shift_mm_per_s": 3.42, "quadrupole_splitting_mm_per_s": 2.34, "Vzz_1e21_V_per_m2": -28.1, "asymmetry": 0.22, "Vzz_axis": "at 29° to its shortest bond (to O)"}}, "mean_isomer_shift_mm_per_s": 3.36}, "ground_state": {"method": "r²SCAN", "program": "dft", "energy_above_hull_meV_per_atom": 0, "magnetic_order": "none"}, "notes_on_the_results": {"notes": ["By Löwdin's projections, Sn2's valence shell holds 1.69 s and 1.39 p electrons, of which the p orbital along the axis of Vzz holds 0.66 electrons, and the two across it 0.36 each on average; Sn4's valence shell holds 1.78 s and 1.36 p electrons, of which the p orbital along the axis of Vzz holds 0.61 electrons, and the two across it 0.37 each on average; Sn6's valence shell holds 1.76 s and 1.38 p electrons, of which the p orbital along the axis of Vzz holds 0.64 electrons, and the two across it 0.37 each on average. These counts move charge from anions to cations, so they compare only between sites with like neighbours, and to about 0.03 electron. In our tests such counts followed large changes of a gradient, but not always those of about 10%. In a few test crystals an s electron was worth about +3.6 mm/s of shift, and a p electron −0.4."]}, "run_times": {"this_property": ["r²SCAN single point with electric field gradients (71 atoms, 32 k-points): 51 s on 16 vCPUs (AMD EPYC).", "r²SCAN single point (71 atoms, 32 k-points): 63 s on 16 vCPUs (AMD EPYC).", "Together these used 30 vCPU-minutes."]}}